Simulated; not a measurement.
{"series": "exchange with a surface group, as the face changes (reaction: SiH₄(g) + Cl* → SiH₃* + HCl(g); crystal: Ge; cover of the other sites: Cl; at a surface Ge atom)", "what_changes": "the face", "about": "These values are gathered from the members' own records, and the series may have further members that aren't given here. A pair of members is compared in the methods that have both. The methods disagree on it if two put it in opposite orders, each by more than any stated margin, and it's otherwise too close to tell if one is within that margin. Signs are counted likewise. A percentage is null where the mean size is within the margin. Agreement between methods doesn't show that they're right.", "quantities": [{"quantity": "the barrier from the lowest earlier minimum on the surface to the saddle, in eV", "methods_and_checks": [{"for": ["(001)-2×1"], "about": "Plane-wave PAW DFT on slabs in the DFT code, with no zero-point terms. A learned potential proposed the structures, r²SCAN+rVV10 converged them, and any other method is a single point on those. This sort of step hasn't been checked against measurements. Where 17 of our saddles' energies from the gas were set against experiments, mostly for small molecules on silicon and metals, r²SCAN+rVV10 was off by 0.38 eV on average (70% of their mean size), and too low in 16. On the same structures the error was 0.30 eV (55%) in rev-vdW-DF2, 0.28 eV (51%) in RPBE. RPBE has no dispersion term, so can put a state that dispersion binds, as it does a large adsorbed molecule, far too high. The methods' agreement is therefore also counted without it."}, {"for": ["(110)", "(111)"], "about": "Plane-wave PAW DFT on slabs in the DFT code, with no zero-point terms. A learned potential proposed the structures, r²SCAN+rVV10 converged them, and any other method is a single point on those. This sort of step hasn't been checked against measurements. Where 17 of our saddles' energies from the gas were set against experiments, mostly for small molecules on silicon and metals, r²SCAN+rVV10 was off by 0.38 eV on average (70% of their mean size), and too low in 16. On the same structures the error was 0.30 eV (55%) in rev-vdW-DF2, 0.28 eV (51%) in RPBE. RPBE has no dispersion term, so can put a state that dispersion binds, as it does a large adsorbed molecule, far too high. The methods' agreement is therefore also counted without it. A value “on a cluster” is a hybrid's on the slab, corrected to the named method on a cluster that is cut from it, and so isn't independent of that hybrid's."}], "members": [{"member": "(001)-2×1", "r²SCAN+rVV10": 1.46, "HSE06-D3(BJ)": 1.48, "rev-vdW-DF2": 1.36, "RPBE": 1.82, "ωB97M-V": 1.66}, {"member": "(110)", "r²SCAN+rVV10": 2.58, "CCSD(T) on a cluster": 2.81, "HSE06-D3(BJ)": 2.57, "rev-vdW-DF2": 2.38, "RPBE": 3.19, "ωB97M-V": 2.82}, {"member": "(111)", "r²SCAN+rVV10": 2.41, "CCSD(T) on a cluster": 2.65, "HSE06-D3(BJ)": 2.4, "rev-vdW-DF2": 2.27, "RPBE": 3.11, "ωB97M-V on a cluster": 2.63}], "agreement": {"margin": 0.03, "all methods but RPBE and CCSD(T) on a cluster and ωB97M-V on a cluster": {"on_each_member's_sign": {"agree": 3, "disagree": 0}, "on_each_pair's_order": {"agree": 3, "disagree": 0}}, "all methods": {"on_each_member's_sign": {"agree": 3, "disagree": 0}, "on_each_pair's_order": {"agree": 3, "disagree": 0}}, "HSE06-D3(BJ) against r²SCAN+rVV10": {"on_each_member's_sign": {"agree": 3, "disagree": 0}, "on_each_pair's_order": {"agree": 3, "disagree": 0}, "mean_difference": 0.0, "mean_absolute_difference_as_percent_of_the_mean_size": 0.6, "mean_absolute_difference_in_changes_between_members_as_percent_of_their_mean_size": 2.7}, "rev-vdW-DF2 against r²SCAN+rVV10": {"on_each_member's_sign": {"agree": 3, "disagree": 0}, "on_each_pair's_order": {"agree": 3, "disagree": 0}, "mean_difference": -0.147, "mean_absolute_difference_as_percent_of_the_mean_size": 6.8, "mean_absolute_difference_in_changes_between_members_as_percent_of_their_mean_size": 8.9}, "ωB97M-V against r²SCAN+rVV10": {"on_each_member's_sign": {"agree": 2, "disagree": 0}, "on_each_pair's_order": {"agree": 1, "disagree": 0}, "mean_difference": 0.22, "mean_absolute_difference_as_percent_of_the_mean_size": 10.9, "mean_absolute_difference_in_changes_between_members_as_percent_of_their_mean_size": 3.6}, "RPBE against r²SCAN+rVV10": {"on_each_member's_sign": {"agree": 3, "disagree": 0}, "on_each_pair's_order": {"agree": 3, "disagree": 0}, "mean_difference": 0.557, "mean_absolute_difference_as_percent_of_the_mean_size": 25.9, "mean_absolute_difference_in_changes_between_members_as_percent_of_their_mean_size": 30.4}, "CCSD(T) on a cluster against r²SCAN+rVV10": {"on_each_member's_sign": {"agree": 2, "disagree": 0}, "on_each_pair's_order": {"agree": 1, "disagree": 0}, "mean_difference": 0.235, "mean_absolute_difference_as_percent_of_the_mean_size": 9.4, "mean_absolute_difference_in_changes_between_members_as_percent_of_their_mean_size": 5.9}}}, {"quantity": "the largest rise on the whole way from the reactants to the products, any desorption included, in eV", "methods_and_checks": [{"for": ["(001)-2×1"], "about": "Plane-wave PAW DFT on slabs in the DFT code, with no zero-point terms. A learned potential proposed the structures, r²SCAN+rVV10 converged them, and any other method is a single point on those. This sort of step hasn't been checked against measurements. Where 17 of our saddles' energies from the gas were set against experiments, mostly for small molecules on silicon and metals, r²SCAN+rVV10 was off by 0.38 eV on average (70% of their mean size), and too low in 16. On the same structures the error was 0.30 eV (55%) in rev-vdW-DF2, 0.28 eV (51%) in RPBE. RPBE has no dispersion term, so can put a state that dispersion binds, as it does a large adsorbed molecule, far too high. The methods' agreement is therefore also counted without it."}, {"for": ["(110)", "(111)"], "about": "Plane-wave PAW DFT on slabs in the DFT code, with no zero-point terms. A learned potential proposed the structures, r²SCAN+rVV10 converged them, and any other method is a single point on those. This sort of step hasn't been checked against measurements. Where 17 of our saddles' energies from the gas were set against experiments, mostly for small molecules on silicon and metals, r²SCAN+rVV10 was off by 0.38 eV on average (70% of their mean size), and too low in 16. On the same structures the error was 0.30 eV (55%) in rev-vdW-DF2, 0.28 eV (51%) in RPBE. RPBE has no dispersion term, so can put a state that dispersion binds, as it does a large adsorbed molecule, far too high. The methods' agreement is therefore also counted without it. A value “on a cluster” is a hybrid's on the slab, corrected to the named method on a cluster that is cut from it, and so isn't independent of that hybrid's."}], "members": [{"member": "(001)-2×1", "r²SCAN+rVV10": 1.46, "HSE06-D3(BJ)": 1.48, "rev-vdW-DF2": 1.36, "RPBE": 2.15, "ωB97M-V": 1.66}, {"member": "(110)", "r²SCAN+rVV10": 2.58, "CCSD(T) on a cluster": 2.81, "HSE06-D3(BJ)": 2.57, "rev-vdW-DF2": 2.38, "RPBE": 3.24, "ωB97M-V": 2.82}, {"member": "(111)", "r²SCAN+rVV10": 2.41, "CCSD(T) on a cluster": 2.65, "HSE06-D3(BJ)": 2.4, "rev-vdW-DF2": 2.27, "RPBE": 3.17, "ωB97M-V on a cluster": 2.63}], "agreement": {"margin": 0.03, "all methods but RPBE and CCSD(T) on a cluster and ωB97M-V on a cluster": {"on_each_member's_sign": {"agree": 3, "disagree": 0}, "on_each_pair's_order": {"agree": 3, "disagree": 0}}, "all methods": {"on_each_member's_sign": {"agree": 3, "disagree": 0}, "on_each_pair's_order": {"agree": 3, "disagree": 0}}, "HSE06-D3(BJ) against r²SCAN+rVV10": {"on_each_member's_sign": {"agree": 3, "disagree": 0}, "on_each_pair's_order": {"agree": 3, "disagree": 0}, "mean_difference": 0.0, "mean_absolute_difference_as_percent_of_the_mean_size": 0.6, "mean_absolute_difference_in_changes_between_members_as_percent_of_their_mean_size": 2.7}, "rev-vdW-DF2 against r²SCAN+rVV10": {"on_each_member's_sign": {"agree": 3, "disagree": 0}, "on_each_pair's_order": {"agree": 3, "disagree": 0}, "mean_difference": -0.147, "mean_absolute_difference_as_percent_of_the_mean_size": 6.8, "mean_absolute_difference_in_changes_between_members_as_percent_of_their_mean_size": 8.9}, "ωB97M-V against r²SCAN+rVV10": {"on_each_member's_sign": {"agree": 2, "disagree": 0}, "on_each_pair's_order": {"agree": 1, "disagree": 0}, "mean_difference": 0.22, "mean_absolute_difference_as_percent_of_the_mean_size": 10.9, "mean_absolute_difference_in_changes_between_members_as_percent_of_their_mean_size": 3.6}, "RPBE against r²SCAN+rVV10": {"on_each_member's_sign": {"agree": 3, "disagree": 0}, "on_each_pair's_order": {"agree": 3, "disagree": 0}, "mean_difference": 0.703, "mean_absolute_difference_as_percent_of_the_mean_size": 32.7, "mean_absolute_difference_in_changes_between_members_as_percent_of_their_mean_size": 8.9}, "CCSD(T) on a cluster against r²SCAN+rVV10": {"on_each_member's_sign": {"agree": 2, "disagree": 0}, "on_each_pair's_order": {"agree": 1, "disagree": 0}, "mean_difference": 0.235, "mean_absolute_difference_as_percent_of_the_mean_size": 9.4, "mean_absolute_difference_in_changes_between_members_as_percent_of_their_mean_size": 5.9}}}, {"quantity": "the saddle's energy from the gas, in eV", "methods_and_checks": [{"for": ["(001)-2×1"], "about": "Plane-wave PAW DFT on slabs in the DFT code, with no zero-point terms. A learned potential proposed the structures, r²SCAN+rVV10 converged them, and any other method is a single point on those. This sort of step hasn't been checked against measurements. Where 17 of our saddles' energies from the gas were set against experiments, mostly for small molecules on silicon and metals, r²SCAN+rVV10 was off by 0.38 eV on average (70% of their mean size), and too low in 16. On the same structures the error was 0.30 eV (55%) in rev-vdW-DF2, 0.28 eV (51%) in RPBE. RPBE has no dispersion term, so can put a state that dispersion binds, as it does a large adsorbed molecule, far too high. The methods' agreement is therefore also counted without it."}, {"for": ["(110)", "(111)"], "about": "Plane-wave PAW DFT on slabs in the DFT code, with no zero-point terms. A learned potential proposed the structures, r²SCAN+rVV10 converged them, and any other method is a single point on those. This sort of step hasn't been checked against measurements. Where 17 of our saddles' energies from the gas were set against experiments, mostly for small molecules on silicon and metals, r²SCAN+rVV10 was off by 0.38 eV on average (70% of their mean size), and too low in 16. On the same structures the error was 0.30 eV (55%) in rev-vdW-DF2, 0.28 eV (51%) in RPBE. RPBE has no dispersion term, so can put a state that dispersion binds, as it does a large adsorbed molecule, far too high. The methods' agreement is therefore also counted without it. A value “on a cluster” is a hybrid's on the slab, corrected to the named method on a cluster that is cut from it, and so isn't independent of that hybrid's."}], "members": [{"member": "(001)-2×1", "r²SCAN+rVV10": 1.35, "HSE06-D3(BJ)": 1.31, "rev-vdW-DF2": 1.26, "RPBE": 2.15, "ωB97M-V": 1.48}, {"member": "(110)", "r²SCAN+rVV10": 2.38, "CCSD(T) on a cluster": 2.61, "HSE06-D3(BJ)": 2.4, "rev-vdW-DF2": 2.11, "RPBE": 3.24, "ωB97M-V": 2.62}, {"member": "(111)", "r²SCAN+rVV10": 2.28, "CCSD(T) on a cluster": 2.48, "HSE06-D3(BJ)": 2.22, "rev-vdW-DF2": 2.14, "RPBE": 3.17, "ωB97M-V on a cluster": 2.47}], "agreement": {"margin": 0.03, "all methods but RPBE and CCSD(T) on a cluster and ωB97M-V on a cluster": {"on_each_member's_sign": {"agree": 3, "disagree": 0}, "on_each_pair's_order": {"agree": 2, "disagree": 0, "too_close_to_tell": 1}}, "all methods": {"on_each_member's_sign": {"agree": 3, "disagree": 0}, "on_each_pair's_order": {"agree": 2, "disagree": 0, "too_close_to_tell": 1}}, "HSE06-D3(BJ) against r²SCAN+rVV10": {"on_each_member's_sign": {"agree": 3, "disagree": 0}, "on_each_pair's_order": {"agree": 3, "disagree": 0}, "mean_difference": -0.0267, "mean_absolute_difference_as_percent_of_the_mean_size": 2.0, "mean_absolute_difference_in_changes_between_members_as_percent_of_their_mean_size": 7.8}, "rev-vdW-DF2 against r²SCAN+rVV10": {"on_each_member's_sign": {"agree": 3, "disagree": 0}, "on_each_pair's_order": {"agree": 2, "disagree": 0, "too_close_to_tell": 1}, "mean_difference": -0.167, "mean_absolute_difference_as_percent_of_the_mean_size": 8.3, "mean_absolute_difference_in_changes_between_members_as_percent_of_their_mean_size": 17.5}, "ωB97M-V against r²SCAN+rVV10": {"on_each_member's_sign": {"agree": 2, "disagree": 0}, "on_each_pair's_order": {"agree": 1, "disagree": 0}, "mean_difference": 0.185, "mean_absolute_difference_as_percent_of_the_mean_size": 9.9, "mean_absolute_difference_in_changes_between_members_as_percent_of_their_mean_size": 10.7}, "RPBE against r²SCAN+rVV10": {"on_each_member's_sign": {"agree": 3, "disagree": 0}, "on_each_pair's_order": {"agree": 3, "disagree": 0}, "mean_difference": 0.85, "mean_absolute_difference_as_percent_of_the_mean_size": 42.4, "mean_absolute_difference_in_changes_between_members_as_percent_of_their_mean_size": 8.7}, "CCSD(T) on a cluster against r²SCAN+rVV10": {"on_each_member's_sign": {"agree": 2, "disagree": 0}, "on_each_pair's_order": {"agree": 1, "disagree": 0}, "mean_difference": 0.215, "mean_absolute_difference_as_percent_of_the_mean_size": 9.2, "mean_absolute_difference_in_changes_between_members_as_percent_of_their_mean_size": 30.0}}}, {"quantity": "the adsorption energy, in eV", "methods_and_checks": [{"for": ["(001)-2×1"], "about": "Plane-wave PAW DFT on slabs in the DFT code, with no zero-point terms. A learned potential proposed the structures, r²SCAN+rVV10 converged them, and any other method is a single point on those. This sort of step hasn't been checked against measurements. Where 17 of our saddles' energies from the gas were set against experiments, mostly for small molecules on silicon and metals, r²SCAN+rVV10 was off by 0.38 eV on average (70% of their mean size), and too low in 16. On the same structures the error was 0.30 eV (55%) in rev-vdW-DF2, 0.28 eV (51%) in RPBE. RPBE has no dispersion term, so can put a state that dispersion binds, as it does a large adsorbed molecule, far too high. The methods' agreement is therefore also counted without it."}, {"for": ["(110)", "(111)"], "about": "Plane-wave PAW DFT on slabs in the DFT code, with no zero-point terms. A learned potential proposed the structures, r²SCAN+rVV10 converged them, and any other method is a single point on those. This sort of step hasn't been checked against measurements. Where 17 of our saddles' energies from the gas were set against experiments, mostly for small molecules on silicon and metals, r²SCAN+rVV10 was off by 0.38 eV on average (70% of their mean size), and too low in 16. On the same structures the error was 0.30 eV (55%) in rev-vdW-DF2, 0.28 eV (51%) in RPBE. RPBE has no dispersion term, so can put a state that dispersion binds, as it does a large adsorbed molecule, far too high. The methods' agreement is therefore also counted without it. A value “on a cluster” is a hybrid's on the slab, corrected to the named method on a cluster that is cut from it, and so isn't independent of that hybrid's."}], "members": [{"member": "(001)-2×1", "r²SCAN+rVV10": -0.12, "HSE06-D3(BJ)": -0.17, "rev-vdW-DF2": -0.1, "RPBE": 0.33, "ωB97M-V": -0.17}, {"member": "(110)", "r²SCAN+rVV10": -0.2, "CCSD(T) on a cluster": -0.2, "HSE06-D3(BJ)": -0.17, "rev-vdW-DF2": -0.27, "RPBE": 0.04, "ωB97M-V": -0.2}, {"member": "(111)", "r²SCAN+rVV10": -0.13, "CCSD(T) on a cluster": -0.17, "HSE06-D3(BJ)": -0.18, "rev-vdW-DF2": -0.13, "RPBE": 0.07, "ωB97M-V on a cluster": -0.16}], "agreement": {"margin": 0.03, "all methods but RPBE and CCSD(T) on a cluster and ωB97M-V on a cluster": {"on_each_member's_sign": {"agree": 3, "disagree": 0}, "on_each_pair's_order": {"agree": 0, "disagree": 0, "too_close_to_tell": 3}}, "all methods": {"on_each_member's_sign": {"agree": 0, "disagree": 3}, "on_each_pair's_order": {"agree": 0, "disagree": 0, "too_close_to_tell": 3}}, "HSE06-D3(BJ) against r²SCAN+rVV10": {"on_each_member's_sign": {"agree": 3, "disagree": 0}, "on_each_pair's_order": {"agree": 0, "disagree": 0, "too_close_to_tell": 3}, "mean_difference": -0.0233, "mean_absolute_difference_as_percent_of_the_mean_size": 28.9, "mean_absolute_difference_in_changes_between_members_as_percent_of_their_mean_size": 100.0}, "rev-vdW-DF2 against r²SCAN+rVV10": {"on_each_member's_sign": {"agree": 3, "disagree": 0}, "on_each_pair's_order": {"agree": 2, "disagree": 0, "too_close_to_tell": 1}, "mean_difference": -0.0167, "mean_absolute_difference_as_percent_of_the_mean_size": 20.0, "mean_absolute_difference_in_changes_between_members_as_percent_of_their_mean_size": 112.5}, "ωB97M-V against r²SCAN+rVV10": {"on_each_member's_sign": {"agree": 2, "disagree": 0}, "on_each_pair's_order": {"agree": 0, "disagree": 0, "too_close_to_tell": 1}, "mean_difference": -0.025, "mean_absolute_difference_as_percent_of_the_mean_size": 15.6, "mean_absolute_difference_in_changes_between_members_as_percent_of_their_mean_size": 62.5}, "RPBE against r²SCAN+rVV10": {"on_each_member's_sign": {"agree": 0, "disagree": 3}, "on_each_pair's_order": {"agree": 1, "disagree": 0, "too_close_to_tell": 2}, "mean_difference": 0.297, "mean_absolute_difference_as_percent_of_the_mean_size": 197.8, "mean_absolute_difference_in_changes_between_members_as_percent_of_their_mean_size": 312.5}, "CCSD(T) on a cluster against r²SCAN+rVV10": {"on_each_member's_sign": {"agree": 2, "disagree": 0}, "on_each_pair's_order": {"agree": 0, "disagree": 0, "too_close_to_tell": 1}, "mean_difference": -0.02, "mean_absolute_difference_as_percent_of_the_mean_size": 12.1, "mean_absolute_difference_in_changes_between_members_as_percent_of_their_mean_size": 57.1}}}, {"quantity": "the reaction energy, in eV", "methods_and_checks": [{"for": ["(001)-2×1"], "about": "Plane-wave PAW DFT on slabs in the DFT code, with no zero-point terms. A learned potential proposed the structures, r²SCAN+rVV10 converged them, and any other method is a single point on those. This sort of step hasn't been checked against measurements. Where 17 of our saddles' energies from the gas were set against experiments, mostly for small molecules on silicon and metals, r²SCAN+rVV10 was off by 0.38 eV on average (70% of their mean size), and too low in 16. On the same structures the error was 0.30 eV (55%) in rev-vdW-DF2, 0.28 eV (51%) in RPBE. RPBE has no dispersion term, so can put a state that dispersion binds, as it does a large adsorbed molecule, far too high. The methods' agreement is therefore also counted without it."}, {"for": ["(110)", "(111)"], "about": "Plane-wave PAW DFT on slabs in the DFT code, with no zero-point terms. A learned potential proposed the structures, r²SCAN+rVV10 converged them, and any other method is a single point on those. This sort of step hasn't been checked against measurements. Where 17 of our saddles' energies from the gas were set against experiments, mostly for small molecules on silicon and metals, r²SCAN+rVV10 was off by 0.38 eV on average (70% of their mean size), and too low in 16. On the same structures the error was 0.30 eV (55%) in rev-vdW-DF2, 0.28 eV (51%) in RPBE. RPBE has no dispersion term, so can put a state that dispersion binds, as it does a large adsorbed molecule, far too high. The methods' agreement is therefore also counted without it. A value “on a cluster” is a hybrid's on the slab, corrected to the named method on a cluster that is cut from it, and so isn't independent of that hybrid's."}], "members": [{"member": "(001)-2×1", "r²SCAN+rVV10": 0.16, "HSE06-D3(BJ)": 0.03, "rev-vdW-DF2": 0.15, "RPBE": 0.27, "ωB97M-V": 0.1}, {"member": "(110)", "r²SCAN+rVV10": 0.07, "CCSD(T) on a cluster": -0.04, "HSE06-D3(BJ)": 0.03, "rev-vdW-DF2": -0.06, "RPBE": 0.18, "ωB97M-V": 0.02}, {"member": "(111)", "r²SCAN+rVV10": 0.16, "CCSD(T) on a cluster": 0.05, "HSE06-D3(BJ)": 0.01, "rev-vdW-DF2": 0.13, "RPBE": 0.29, "ωB97M-V on a cluster": 0.12}], "agreement": {"margin": 0.03, "all methods but RPBE and CCSD(T) on a cluster and ωB97M-V on a cluster": {"on_each_member's_sign": {"agree": 0, "disagree": 1, "too_close_to_tell": 2}, "on_each_pair's_order": {"agree": 0, "disagree": 0, "too_close_to_tell": 3}}, "all methods": {"on_each_member's_sign": {"agree": 0, "disagree": 1, "too_close_to_tell": 2}, "on_each_pair's_order": {"agree": 0, "disagree": 0, "too_close_to_tell": 3}}, "HSE06-D3(BJ) against r²SCAN+rVV10": {"on_each_member's_sign": {"agree": 0, "disagree": 0, "too_close_to_tell": 3}, "on_each_pair's_order": {"agree": 0, "disagree": 0, "too_close_to_tell": 3}, "mean_difference": -0.107, "mean_absolute_difference_as_percent_of_the_mean_size": 82.1, "mean_absolute_difference_in_changes_between_members_as_percent_of_their_mean_size": 122.2}, "rev-vdW-DF2 against r²SCAN+rVV10": {"on_each_member's_sign": {"agree": 2, "disagree": 1}, "on_each_pair's_order": {"agree": 2, "disagree": 0, "too_close_to_tell": 1}, "mean_difference": -0.0567, "mean_absolute_difference_as_percent_of_the_mean_size": 43.6, "mean_absolute_difference_in_changes_between_members_as_percent_of_their_mean_size": 133.3}, "ωB97M-V against r²SCAN+rVV10": {"on_each_member's_sign": {"agree": 1, "disagree": 0, "too_close_to_tell": 1}, "on_each_pair's_order": {"agree": 1, "disagree": 0}, "mean_difference": -0.055, "mean_absolute_difference_as_percent_of_the_mean_size": 47.8, "mean_absolute_difference_in_changes_between_members_as_percent_of_their_mean_size": 11.1}, "RPBE against r²SCAN+rVV10": {"on_each_member's_sign": {"agree": 3, "disagree": 0}, "on_each_pair's_order": {"agree": 2, "disagree": 0, "too_close_to_tell": 1}, "mean_difference": 0.117, "mean_absolute_difference_as_percent_of_the_mean_size": 89.7, "mean_absolute_difference_in_changes_between_members_as_percent_of_their_mean_size": 22.2}, "CCSD(T) on a cluster against r²SCAN+rVV10": {"on_each_member's_sign": {"agree": 1, "disagree": 1}, "on_each_pair's_order": {"agree": 1, "disagree": 0}, "mean_difference": -0.11, "mean_absolute_difference_as_percent_of_the_mean_size": 95.7, "mean_absolute_difference_in_changes_between_members_as_percent_of_their_mean_size": 0.0}}}]}